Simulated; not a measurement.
{"formula": "Ca2FeOsO6", "space_group": "P2_1/c", "property": "electric field gradients and quadrupole couplings", "method": {"name": "r²SCAN+U (U = 2.5 eV on Fe)", "program": "dft", "known_error": "These runs use the DFT code's usual PAW data, as the ground state did."}, "notes": ["The gradients are for atoms at rest. Vzz is the tensor's principal value of largest size. A coupling is the size of eQVzz/h, for the isotope's tabulated quadrupole moment Q (Stone, IAEA, INDC(NDS)-0833, 2021). A site's number counts its element's sites in the structure's order.", "Spin–orbit coupling is left out, which can move the gradients at and beside Os. In our tests it moved some heavy elements' by next to nothing, and Bi's in Bi₂Se₃ by over half.", "We haven't compared a gradient at Os with measurement, so the known error doesn't cover it.", "The gradients are those of the magnetic state, whose order, uneven filling of the orbitals or slight distortion can give a site a gradient or an asymmetry that the structure's symmetry forbids. Where it makes a site's atoms differ, the largest is given. An NQR line leaves out the hyperfine field of that order, which would split it.", "The gradient at Os depends on how its open d shell is filled, which spin–orbit coupling, left out here, can change. In our tests on four salts of Fe with nearly degenerate d orbitals, the splittings were mostly 1.6 to 3 times too large.", "The remaining notes are on the crystal's structure and ground state.", "With spin–orbit coupling a gap in r²SCAN+U is usually too narrow, so it needn't be nearer the real one than the gap without.", "The magnetic orders were compared without spin–orbit coupling, which is strong on Os, and can change which is lowest.", "r²SCAN+U can choose the wrong magnetic order, or give one to a crystal that really has none."], "caution": "The crystal's structure or ground state is in some doubt; see the notes after the results.", "structure": {"cell": {"a": 5.372, "b": 5.528, "c": 9.359, "beta": 125.01}, "sites": [["Ca", "4e", 0.2366, 0.0534, 0.7493], ["Fe", "2a", 0, 0, 0], ["Os", "2d", 0.5, 0, 0.5], ["O", "4e", 0.16, 0.2005, 0.4539], ["O", "4e", 0.2557, 0.7085, 0.4522], ["O", "4e", 0.3439, 0.0265, 0.2536]], "relaxed_in": "r²SCAN+U (U = 2.5 eV on Fe)", "starting_structure": "a calculated one from the Materials Project"}, "values": {"sites": {"Ca": {"Vzz_1e21_V_per_m2": -2.2, "asymmetry": 0.15, "isotope": "43Ca", "quadrupole_coupling_size_MHz": 2.17, "highest_NQR_line_MHz": 0.464}, "Fe": {"Vzz_1e21_V_per_m2": -0.98, "asymmetry": 0.27}, "Os": {"Vzz_1e21_V_per_m2": -1.94, "asymmetry": 0.51, "Vzz_axis": "at 27° to its shortest bond (to O)", "isotope": "189Os", "quadrupole_coupling_size_MHz": 40.2, "highest_NQR_line_MHz": 21.0}, "O1": {"Vzz_1e21_V_per_m2": 7.17, "asymmetry": 0.1, "isotope": "17O", "quadrupole_coupling_size_MHz": 4.44, "highest_NQR_line_MHz": 1.33}, "O2": {"Vzz_1e21_V_per_m2": 7.24, "asymmetry": 0.09, "isotope": "17O", "quadrupole_coupling_size_MHz": 4.48, "highest_NQR_line_MHz": 1.34}, "O3": {"Vzz_1e21_V_per_m2": 7.24, "asymmetry": 0.11, "isotope": "17O", "quadrupole_coupling_size_MHz": 4.48, "highest_NQR_line_MHz": 1.34}}}, "ground_state": {"method": "r²SCAN+U", "program": "dft", "energy_above_hull_meV_per_atom": 0, "magnetic_order": "ferrimagnetic"}, "notes_on_the_results": {"notes": ["By Löwdin's projections in the DFT code, Os's d orbitals hold 5.71 electrons, and dxy + dx²−y² − (dxz + dyz)/2 − dz² is 0.00, with z along the axis of Vzz. These counts move charge from anions to cations, so they compare only between sites with like neighbours, and to about 0.03 electron. A positive imbalance makes Vzz more positive, but uneven p orbitals, which aren't counted, often outweigh it.", "The remaining notes are on the crystal's structure and ground state.", "The crystal has moments on Os, which has no U, and in our tests on such compounds the gap in r²SCAN+U was typically a third of HSE06's."]}, "run_times": {"this_property": ["r²SCAN+U single point with electric field gradients (20 atoms, 200 k-points, spin-polarised): 4.3 min on 4 vCPUs (Intel Xeon).", "r²SCAN+U single point (20 atoms, 200 k-points, spin-polarised): 41 s on 16 vCPUs (AMD EPYC).", "Together these used 28 vCPU-minutes."]}}